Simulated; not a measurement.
{"formula": "FePtInO6", "space_group": "P4_2nm", "property": "electric field gradients and quadrupole couplings", "method": {"name": "r²SCAN+U (U = 2.5 eV on Fe)", "program": "dft", "known_error": "In our tests on 74 crystals, none a known magnet or with a U, 83 quadrupole couplings lay typically 10% from the measured ones, but small ones can be far off, and in four salts with nearly degenerate d orbitals Fe's Mössbauer splittings were mostly 1.6 to 3 times too large."}, "notes": ["The gradients are for atoms at rest. Vzz is the tensor's principal value of largest size. A coupling is the size of eQVzz/h, for the isotope's tabulated quadrupole moment Q (Stone, IAEA, INDC(NDS)-0833, 2021). A site's number counts its element's sites in the structure's order.", "Spin–orbit coupling is left out, which can move the gradients at and beside Pt and In. In our tests it moved some heavy elements' by next to nothing, and Bi's in Bi₂Se₃ by over half.", "The gradients are those of the magnetic state, whose order, uneven filling of the orbitals or slight distortion can give a site a gradient or an asymmetry that the structure's symmetry forbids. Where it makes a site's atoms differ, the largest is given. An NQR line leaves out the hyperfine field of that order, which would split it.", "The remaining notes are on the crystal's structure and ground state.", "The magnetic orders were compared without spin–orbit coupling, which is strong on Pt, and can change which is lowest.", "r²SCAN+U can choose the wrong magnetic order, or give one to a crystal that really has none."], "caution": "The crystal's structure or ground state is in some doubt; see the notes after the results.", "structure": {"cell": {"a": 4.652, "c": 9.524}, "sites": [["Fe", "2a", 0, 0, 0], ["Pt", "2a", 0, 0, 0.3323], ["In", "2a", 0, 0, 0.6646], ["O", "4c", 0.1818, 0.1818, 0.1676], ["O", "4c", 0.1998, 0.1998, 0.4866], ["O", "4c", 0.2098, 0.2098, 0.8384]], "relaxed_in": "r²SCAN+U (U = 2.5 eV on Fe)", "starting_structure": "a calculated one from the Alexandria database"}, "values": {"sites": {"Fe": {"Vzz_1e21_V_per_m2": 4.11, "asymmetry": 0.52}, "Pt": {"Vzz_1e21_V_per_m2": null}, "In": {"Vzz_1e21_V_per_m2": 7.58, "asymmetry": 0.6, "Vzz_axis": "at right angles to c", "isotope": "115In", "quadrupole_coupling_size_MHz": 141, "highest_NQR_line_MHz": 22.9}, "O1": {"Vzz_1e21_V_per_m2": 10.4, "asymmetry": 0.61, "isotope": "17O", "quadrupole_coupling_size_MHz": 6.42, "highest_NQR_line_MHz": 1.81}, "O2": {"Vzz_1e21_V_per_m2": 10.6, "asymmetry": 0.58, "isotope": "17O", "quadrupole_coupling_size_MHz": 6.57, "highest_NQR_line_MHz": 1.87}, "O3": {"Vzz_1e21_V_per_m2": 8.58, "asymmetry": 0.52, "isotope": "17O", "quadrupole_coupling_size_MHz": 5.31, "highest_NQR_line_MHz": 1.52}}}, "ground_state": {"method": "r²SCAN+U", "program": "dft", "energy_above_hull_meV_per_atom": 189, "magnetic_order": "antiferromagnetic"}, "notes_on_the_results": {"notes": ["In 10²¹ V/m², Vzz comes out as +11.8 (asymmetry 0.44) at Pt. That isn't given as a value, since it's what is left of large parts that cancel, on which our codes have disagreed.", "By Löwdin's projections, In's p orbital along the axis of Vzz holds 0.38 electrons, and the two across it 0.41 each on average. These counts move charge from anions to cations, so they compare only between sites with like neighbours, and to about 0.03 electron. In our tests an imbalance of under 0.2 electron followed the gradient poorly.", "The remaining notes are on the crystal's structure and ground state.", "The electrons with a U may settle in several states, and this is the lowest that a search found in this cell.", "The ground state's band edges weren't searched for again with spin–orbit coupling, so its gap with that may be too wide.", "The crystal has moments on Pt, which has no U, and in our tests on such compounds so narrow a gap in r²SCAN+U was typically a seventh of HSE06's."]}, "run_times": {"this_property": ["r²SCAN+U single point with electric field gradients (36 atoms, 100 k-points, spin-polarised): 39 s on 16 vCPUs (AMD EPYC).", "r²SCAN+U single point (36 atoms, 100 k-points, spin-polarised): 46 s on 16 vCPUs (AMD EPYC).", "Together these used 23 vCPU-minutes."]}}